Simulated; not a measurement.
{"formula": "Pt8Ga2Sn", "space_group": "C2/m", "property": "Bader charges", "method": {"name": "r²SCAN, with Bader's analysis of the density", "program": "our DFT code", "known_error": "In our tests on over 100 crystals, our DFT code's and VASP's mean charges of an element differed by 0.01 e in the median, and by about 0.3 e at most, in perchlorates, where our DFT code's match a calculation with all the electrons."}, "notes": ["Sites are numbered by element in the order of the structure's list, and are given only where an element's atoms differ by 0.05 e or more.", "A Bader charge is not an oxidation state: in a salt it's usually smaller, and in an alloy it also counts how the atoms share the space.", "Our own script averages the atoms' charges, and gives any maximum of the density on a bond between two like atoms of a non-metal or metalloid to those atoms.", "Electrons between the atoms, as in an electride, count as an atom's unless the density has a maximum there.", "The values leave out spin–orbit coupling."], "values": {"mean_charges_e": {"Pt": -0.39, "Ga": 0.97, "Sn": 1.16}, "charges_of_unlike_sites_e": {"Pt1": -0.31, "Pt2": -0.42, "Pt3": -0.44, "Pt4": -0.38}, "mean_basin_volumes_Å3": {"Pt": 17.4, "Ga": 9.9, "Sn": 14.3}}, "structure": {"cell": {"a": 14.274, "b": 3.955, "c": 6.397, "beta": 106.72}, "sites": [["Pt", "4i", 0.0957, 0, 0.4794], ["Pt", "4i", 0.1759, 0, 0.9398], ["Pt", "4i", 0.3327, 0, 0.7403], ["Pt", "4i", 0.4641, 0, 0.2647], ["Ga", "4i", 0.2903, 0, 0.3273], ["Sn", "2a", 0, 0, 0]], "relaxed_in": "r²SCAN", "starting_structure": "a calculated one from the Alexandria database"}, "ground_state": {"method": "r²SCAN", "program": "our DFT code", "energy_above_hull_meV_per_atom": 84, "magnetic_order": "none"}, "run_times": {"this_property": ["Our DFT code, r²SCAN single point with Bader charges (11 atoms, 560 k-points): 12 s on 16 vCPUs (AMD EPYC)."]}}